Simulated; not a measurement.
{"formula": "BiMg2InO6", "space_group": "R3", "property": "Pockels effect", "method": {"name": "r²SCAN perturbation theory for χ⁽²⁾, the Raman tensors, the Born charges and the vibrations at Γ, in a clamped cell at 0 K and at low optical frequency", "program": "The DFT code, with our own scripts for combining those by Veithen, Gonze and Ghosez's formula", "known_error": "In our tests on ten bulk crystals with gaps over 1.5 eV in r²SCAN, a main entry was typically 16% from the measured one and 0.6 to 1.3 times it, but three or four times off against films of AlN and GaN, and other entries were rougher."}, "notes": ["r is in Voigt's notation, with x along a and z along c. Symmetry gives the entries that aren't listed, and all change sign in the inverted crystal.", "Each largest value is over all polarisations of the light and directions of the field. The field's sense, which isn't given, is the one that makes r positive, and its parts' signs follow that.", "A field E changes the refractive index n by −n³rE/2.", "A direction in square brackets is a lattice vector's.", "Where a cation has a lone pair, as Pb, Bi and Sn can, r²SCAN can greatly overstate the polar distortion, as it did in PbTiO₃ and Sn₂P₂S₆.", "The tests that give the known error had no compound of Bi.", "The values leave out spin–orbit coupling.", "The remaining notes are on the crystal's structure and ground state.", "The gap of an oxide of Zn, Cd, In or tetravalent Sn in r²SCAN is often half the real one."], "values": {"largest_r_pm_per_V": 3.49, "largest_n3r_pm_per_V": 34.0, "largest_n3r_over_the_permittivity_along_the_field_pm_per_V": 2.74, "of_the_largest_r": {"light_polarised": "along a", "field": "at θ = 35° from z and φ = −145° from x", "electrons_part_pm_per_V": 0.79, "ions_part_pm_per_V": 2.7, "clamped_permittivity_along_the_field": 12.7, "vibrations_that_give_most": [{"frequency_cm-1": 224, "part_pm_per_V": 2.19, "kinetic_energy": "45% on O, 28% on Mg, 14% on Bi and 12% on In"}, {"frequency_cm-1": 309, "part_pm_per_V": 1.88, "kinetic_energy": "58% on Mg and 42% on O"}, {"frequency_cm-1": 502, "part_pm_per_V": -0.95, "kinetic_energy": "94% on O"}]}, "of_the_largest_n3r_over_the_permittivity": {"light_polarised": "along [1 −1 0]", "field": "at θ = 49° from z and φ = −85° from x", "refractive_index": 2.135, "r_pm_per_V": 3.39, "electrons_part_pm_per_V": 1.12, "ions_part_pm_per_V": 2.28, "clamped_permittivity_along_the_field": 12.1, "vibrations_that_give_most": [{"frequency_cm-1": 224, "part_pm_per_V": 1.78, "kinetic_energy": "45% on O, 28% on Mg, 14% on Bi and 12% on In"}, {"frequency_cm-1": 309, "part_pm_per_V": 1.52, "kinetic_energy": "58% on Mg and 42% on O"}]}, "r_pm_per_V": {"r13": 2.85, "r11": -1.64, "r33": -1.3, "r22": 1.16, "r41": 0.14, "r51": 0.01}, "electrons_parts_pm_per_V": {"r13": -0.24, "r11": -1.37, "r33": -2.81, "r22": 1.02, "r41": 0.0, "r51": -0.24}, "ions_parts_pm_per_V": {"r13": 3.09, "r11": -0.28, "r33": 1.51, "r22": 0.14, "r41": 0.14, "r51": 0.26}, "refractive_indices_for_light_polarised": {"across c": 2.135, "along c": 2.118}}, "structure": {"cell": {"a": 5.339, "c": 14.292}, "sites": [["Bi", "3a", 0, 0, 0], ["Mg", "3a", 0, 0, 0.2075], ["Mg", "3a", 0, 0, 0.7063], ["In", "3a", 0, 0, 0.4935], ["O", "9b", 0.0332, 0.3615, 0.2709], ["O", "9b", 0.0457, 0.6826, 0.7693]], "relaxed_in": "r²SCAN", "starting_structure": "a calculated one from the Alexandria database"}, "ground_state": {"method": "r²SCAN", "program": "dft", "energy_above_hull_meV_per_atom": 0, "magnetic_order": "none"}, "notes_on_the_results": {"notes": ["The electrons' response keeps r²SCAN's own gap, which is about 1.7 eV on its k-mesh, though a mesh can miss the band edges. The cell is clamped, as above its acoustic resonances, so the part that a piezoelectric strain adds is left out.", "The product n³r is largest for about the same light and field as r."]}, "run_times": {"this_property": ["r²SCAN DFPT Raman tensors and χ⁽²⁾ with their ground state (10 atoms, 5×5×5 k-mesh, further k-points of its own for the field's response): 2.5 min on 16 vCPUs (AMD EPYC).", "r²SCAN DFPT Γ-point phonons, permittivity and Born charges with their ground state (10 atoms, 5×5×5 k-mesh, further k-points of its own for the field's response): 42 s on 16 vCPUs (AMD EPYC).", "Together these used 52 vCPU-minutes."]}}